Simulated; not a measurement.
{"formula": "Sc3Zr2Cu3", "space_group": "Immm", "property": "plasma frequency and Fermi velocity", "method": {"name": "r²SCAN", "program": "The DFT code and BoltzTraP2 26.3.1", "known_error": "In our tests on 28 metals, its plasma frequencies missed the measured ones by 13% in the median and were mostly too high, most of all in the magnets Fe and FeSn, at 1.7 and 2.6 times the measured."}, "notes": ["BoltzTraP2 interpolated the bands from 627 irreducible k-points. The sums over the Fermi surface are at 300 K, without spin–orbit coupling. The plasma frequency is Drude's, unscreened. All electrons are taken to have one mean free path λ, which isn't calculated. Correlations that make electrons heavier are left out."], "values": {"plasma_frequency_eV": 3.47, "rms_fermi_velocity_1e5_m_per_s": 3.22, "resistivity_times_mean_free_path_1e-16_ohm_m2": 14.3, "lowest_plasma_frequency_eV": 2.68, "highest_plasma_frequency_eV": 4.08, "resistivity_times_mean_free_path_along_best_axis_1e-16_ohm_m2": 11.4, "resistivity_times_mean_free_path_along_worst_axis_1e-16_ohm_m2": 22.2}, "structure": {"cell": {"a": 3.252, "b": 4.692, "c": 19.6}, "sites": [["Sc", "2a", 0, 0, 0], ["Sc", "4j", 0.5, 0, 0.3821], ["Zr", "4i", 0, 0, 0.2279], ["Cu", "2c", 0.5, 0.5, 0], ["Cu", "4j", 0.5, 0, 0.1114]], "relaxed_in": "r²SCAN", "starting_structure": "a calculated one from the Alexandria database"}, "ground_state": {"method": "r²SCAN", "program": "dft", "energy_above_hull_meV_per_atom": 49, "magnetic_order": "none"}, "notes_on_the_results": {"notes": ["The plasma frequency is 4.08 eV along a, 3.52 along b and 2.68 along c, with a root mean square of 3.47. On their own k-mesh, these sums have 0.83 states per eV and atom at the Fermi level.", "The resistivity times λ is 11.4 × 10⁻¹⁶ Ω m² along a, 13.0 along b and 22.2 along c, with a harmonic mean of 14.3."]}, "run_times": {"this_property": ["r²SCAN single point with band energies (8 atoms, 336 k-points, bands at 98 k-points): 24 s on 4 vCPUs (AMD EPYC).", "r²SCAN single point with band energies, 4 runs (8 atoms, 336 k-points): from 14 s (bands at 268 k-points) to 18 s (bands at 320 k-points) on 16 vCPUs (AMD EPYC), summing to 61 s.", "BoltzTraP2, band interpolation and Boltzmann transport, 3 runs (8 atoms, 6 bands): from 3 s (98 irreducible k-points) to 4 s (627 irreducible k-points) on 4 vCPUs (Intel Xeon), summing to 10 s.", "Together these used 19 vCPU-minutes."]}}